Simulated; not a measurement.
{"series": "the reactions of one O vacancy (at O179, a vacancy of O) in a stack of amorphous La₂O₃ on amorphous SiO₂, by the reagent", "what_changes": "the reagent", "about": "These values are gathered from the members' own records, and the series may have further members that aren't given here. A pair of members is compared in the methods that have both. The methods disagree on it if two put it in opposite orders, each by more than any stated margin, and it's otherwise too close to tell if one is within that margin. Signs are counted likewise. A percentage is null where the mean size is within the margin. Agreement between methods doesn't show that they're right.", "quantities": [{"quantity": "the barrier from the start, in eV", "methods_and_checks": [{"for": ["H that leaves"], "about": "Plane-wave PAW DFT, with waves that fade out about a cutoff of 510 eV and end at 561, the one k-point (¼, ¼, ¼) and 0.01 eV of Gaussian smearing. A learned potential proposed each route, and r²SCAN and HSE06 each relaxed its ends and its elastic band, unless a member's note says otherwise. The other hybrids are single points on HSE06's path, and the other functionals on r²SCAN's. Each member has its own lowest route, so the partner atoms can differ, as well as what the series changes. A route has a start and an end. Each is this route's own local minimum, with the reactants or the products side by side, and their lowest form can lie well under it. Against 10 measured activation energies of H₂'s reaction with dangling bonds and of the H's loss, with zero-point terms, HSE06 was 0.35 eV off on average (16% of their size). That missed our marks, but beat predicting no change between like cases. The others' mean misses were: HISS 0.36 eV (17%), r²SCAN 0.39 eV (18%). At the Si and Ge of a channel, its barriers counted from H₂ in the gas were on average 0.33 eV too low (21%), and its energies to free an H atom 0.48 eV too high (18%). Some of the measured barriers count from H₂ dissolved in the oxide, which could move that first error by 0.1 eV (6%) either way. Those are all in Si, SiGe, SiC or SiO₂, and no other material's, passivant's or step's energy was checked."}, {"for": ["HF", "H₂", "H₂O"], "about": "Plane-wave PAW DFT, with waves that fade out about a cutoff of 510 eV and end at 561, the one k-point (¼, ¼, ¼) and 0.01 eV of Gaussian smearing. A learned potential proposed each route, and r²SCAN and HSE06 each relaxed its ends and its elastic band, unless a member's note says otherwise. The other hybrids are single points on HSE06's path, and the other functionals on r²SCAN's. Each member has its own lowest route, so the partner atoms can differ, as well as what the series changes. A route has a start and an end. Each is this route's own local minimum, with the reactants or the products side by side, and their lowest form can lie well under it. A site alone was relaxed once from the clean stack's structure, with no search for lower forms. Against 10 measured activation energies of H₂'s reaction with dangling bonds and of the H's loss, with zero-point terms, HSE06 was 0.35 eV off on average (16% of their size). That missed our marks, but beat predicting no change between like cases. The others' mean misses were: HISS 0.36 eV (17%), r²SCAN 0.39 eV (18%). At the Si and Ge of a channel, its barriers counted from H₂ in the gas were on average 0.33 eV too low (21%), and its energies to free an H atom 0.48 eV too high (18%). Some of the measured barriers count from H₂ dissolved in the oxide, which could move that first error by 0.1 eV (6%) either way. Those are all in Si, SiGe, SiC or SiO₂, and no other material's, passivant's or step's energy was checked."}], "members": [{"member": "H that leaves", "note": "The step is Si–H–Si → Si–Si + H on a nearby anion, in a cell of charge +1. In r²SCAN another route's end, with the products placed otherwise, lies 0.45 eV under this one's, so the barrier from there is that much higher.", "HSE06": 2.33, "HISS": 2.57, "r²SCAN": 2.38}, {"member": "HF", "note": "The step is Si–Si + HF → Si–F + H–Si. In HSE06 and r²SCAN the program warned that an end may lie above its minimum, which would make the barrier from it too low.", "HSE06": 1.04, "HISS": 1.13, "r²SCAN": 0.95, "r²SCAN+rVV10": 0.95, "RPBE": 0.96}, {"member": "H₂", "note": "The step is Si–Si + H₂ → Si–H + H–Si.", "HSE06": 1.99, "HISS": 2.1, "r²SCAN": 1.95, "r²SCAN+rVV10": 1.96, "RPBE": 2.05}, {"member": "H₂O", "note": "The step is Si–Si + H₂O → Si–OH + H–Si. The two paths differ in whether La9–O143 changes, so some of the functionals' spread may come from that.", "HSE06": 1.2, "HISS": 1.32, "r²SCAN": 1.12, "r²SCAN+rVV10": 1.11, "RPBE": 1.23}], "agreement": {"margin": 0.05, "all methods": {"on_each_member's_sign": {"agree": 4, "disagree": 0}, "on_each_pair's_order": {"agree": 6, "disagree": 0}}, "HISS against HSE06": {"on_each_member's_sign": {"agree": 4, "disagree": 0}, "on_each_pair's_order": {"agree": 6, "disagree": 0}, "mean_difference": 0.14, "mean_absolute_difference_as_percent_of_the_mean_size": 8.5, "mean_absolute_difference_in_changes_between_members_as_percent_of_their_mean_size": 9.9}, "r²SCAN against HSE06": {"on_each_member's_sign": {"agree": 4, "disagree": 0}, "on_each_pair's_order": {"agree": 6, "disagree": 0}, "mean_difference": -0.04, "mean_absolute_difference_as_percent_of_the_mean_size": 4.0, "mean_absolute_difference_in_changes_between_members_as_percent_of_their_mean_size": 9.9}, "r²SCAN+rVV10 against HSE06": {"on_each_member's_sign": {"agree": 3, "disagree": 0}, "on_each_pair's_order": {"agree": 3, "disagree": 0}, "mean_difference": -0.07, "mean_absolute_difference_as_percent_of_the_mean_size": 5.0, "mean_absolute_difference_in_changes_between_members_as_percent_of_their_mean_size": 6.3}, "RPBE against HSE06": {"on_each_member's_sign": {"agree": 3, "disagree": 0}, "on_each_pair's_order": {"agree": 3, "disagree": 0}, "mean_difference": 0.00333, "mean_absolute_difference_as_percent_of_the_mean_size": 4.0, "mean_absolute_difference_in_changes_between_members_as_percent_of_their_mean_size": 14.7}}}, {"quantity": "the reverse barrier, in eV", "methods_and_checks": [{"for": ["H that leaves"], "about": "Plane-wave PAW DFT, with waves that fade out about a cutoff of 510 eV and end at 561, the one k-point (¼, ¼, ¼) and 0.01 eV of Gaussian smearing. A learned potential proposed each route, and r²SCAN and HSE06 each relaxed its ends and its elastic band, unless a member's note says otherwise. The other hybrids are single points on HSE06's path, and the other functionals on r²SCAN's. Each member has its own lowest route, so the partner atoms can differ, as well as what the series changes. A route has a start and an end. Each is this route's own local minimum, with the reactants or the products side by side, and their lowest form can lie well under it. Against 10 measured activation energies of H₂'s reaction with dangling bonds and of the H's loss, with zero-point terms, HSE06 was 0.35 eV off on average (16% of their size). That missed our marks, but beat predicting no change between like cases. The others' mean misses were: HISS 0.36 eV (17%), r²SCAN 0.39 eV (18%). At the Si and Ge of a channel, its barriers counted from H₂ in the gas were on average 0.33 eV too low (21%), and its energies to free an H atom 0.48 eV too high (18%). Some of the measured barriers count from H₂ dissolved in the oxide, which could move that first error by 0.1 eV (6%) either way. Those are all in Si, SiGe, SiC or SiO₂, and no other material's, passivant's or step's energy was checked."}, {"for": ["HF", "H₂", "H₂O"], "about": "Plane-wave PAW DFT, with waves that fade out about a cutoff of 510 eV and end at 561, the one k-point (¼, ¼, ¼) and 0.01 eV of Gaussian smearing. A learned potential proposed each route, and r²SCAN and HSE06 each relaxed its ends and its elastic band, unless a member's note says otherwise. The other hybrids are single points on HSE06's path, and the other functionals on r²SCAN's. Each member has its own lowest route, so the partner atoms can differ, as well as what the series changes. A route has a start and an end. Each is this route's own local minimum, with the reactants or the products side by side, and their lowest form can lie well under it. A site alone was relaxed once from the clean stack's structure, with no search for lower forms. Against 10 measured activation energies of H₂'s reaction with dangling bonds and of the H's loss, with zero-point terms, HSE06 was 0.35 eV off on average (16% of their size). That missed our marks, but beat predicting no change between like cases. The others' mean misses were: HISS 0.36 eV (17%), r²SCAN 0.39 eV (18%). At the Si and Ge of a channel, its barriers counted from H₂ in the gas were on average 0.33 eV too low (21%), and its energies to free an H atom 0.48 eV too high (18%). Some of the measured barriers count from H₂ dissolved in the oxide, which could move that first error by 0.1 eV (6%) either way. Those are all in Si, SiGe, SiC or SiO₂, and no other material's, passivant's or step's energy was checked."}], "members": [{"member": "H that leaves", "note": "The step is Si–H–Si → Si–Si + H on a nearby anion, in a cell of charge +1. In r²SCAN another route's end, with the products placed otherwise, lies 0.45 eV under this one's, so the barrier from there is that much higher.", "HSE06": 1.25, "HISS": 1.35, "r²SCAN": 1.16}, {"member": "HF", "note": "The step is Si–Si + HF → Si–F + H–Si. In HSE06 and r²SCAN the program warned that an end may lie above its minimum, which would make the barrier from it too low.", "HSE06": 2.7, "HISS": 2.96, "r²SCAN": 2.8, "r²SCAN+rVV10": 2.79, "RPBE": 2.53}, {"member": "H₂", "note": "The step is Si–Si + H₂ → Si–H + H–Si.", "HSE06": 2.59, "HISS": 2.81, "r²SCAN": 2.62, "r²SCAN+rVV10": 2.61, "RPBE": 2.5}, {"member": "H₂O", "note": "The step is Si–Si + H₂O → Si–OH + H–Si. The two paths differ in whether La9–O143 changes, so some of the functionals' spread may come from that.", "HSE06": 2.25, "HISS": 2.51, "r²SCAN": 2.37, "r²SCAN+rVV10": 2.35, "RPBE": 2.16}], "agreement": {"margin": 0.05, "all methods": {"on_each_member's_sign": {"agree": 4, "disagree": 0}, "on_each_pair's_order": {"agree": 5, "disagree": 0, "too_close_to_tell": 1}}, "HISS against HSE06": {"on_each_member's_sign": {"agree": 4, "disagree": 0}, "on_each_pair's_order": {"agree": 6, "disagree": 0}, "mean_difference": 0.21, "mean_absolute_difference_as_percent_of_the_mean_size": 9.6, "mean_absolute_difference_in_changes_between_members_as_percent_of_their_mean_size": 11.1}, "r²SCAN against HSE06": {"on_each_member's_sign": {"agree": 4, "disagree": 0}, "on_each_pair's_order": {"agree": 6, "disagree": 0}, "mean_difference": 0.04, "mean_absolute_difference_as_percent_of_the_mean_size": 3.9, "mean_absolute_difference_in_changes_between_members_as_percent_of_their_mean_size": 14.9}, "r²SCAN+rVV10 against HSE06": {"on_each_member's_sign": {"agree": 3, "disagree": 0}, "on_each_pair's_order": {"agree": 3, "disagree": 0}, "mean_difference": 0.07, "mean_absolute_difference_as_percent_of_the_mean_size": 2.8, "mean_absolute_difference_in_changes_between_members_as_percent_of_their_mean_size": 17.8}, "RPBE against HSE06": {"on_each_member's_sign": {"agree": 3, "disagree": 0}, "on_each_pair's_order": {"agree": 2, "disagree": 0, "too_close_to_tell": 1}, "mean_difference": -0.117, "mean_absolute_difference_as_percent_of_the_mean_size": 4.6, "mean_absolute_difference_in_changes_between_members_as_percent_of_their_mean_size": 17.8}}}, {"quantity": "the reaction energy, in eV", "methods_and_checks": [{"for": ["H that leaves"], "about": "Plane-wave PAW DFT, with waves that fade out about a cutoff of 510 eV and end at 561, the one k-point (¼, ¼, ¼) and 0.01 eV of Gaussian smearing. A learned potential proposed each route, and r²SCAN and HSE06 each relaxed its ends and its elastic band, unless a member's note says otherwise. The other hybrids are single points on HSE06's path, and the other functionals on r²SCAN's. Each member has its own lowest route, so the partner atoms can differ, as well as what the series changes. A route has a start and an end. Each is this route's own local minimum, with the reactants or the products side by side, and their lowest form can lie well under it. Against 10 measured activation energies of H₂'s reaction with dangling bonds and of the H's loss, with zero-point terms, HSE06 was 0.35 eV off on average (16% of their size). That missed our marks, but beat predicting no change between like cases. The others' mean misses were: HISS 0.36 eV (17%), r²SCAN 0.39 eV (18%). At the Si and Ge of a channel, its barriers counted from H₂ in the gas were on average 0.33 eV too low (21%), and its energies to free an H atom 0.48 eV too high (18%). Some of the measured barriers count from H₂ dissolved in the oxide, which could move that first error by 0.1 eV (6%) either way. Those are all in Si, SiGe, SiC or SiO₂, and no other material's, passivant's or step's energy was checked."}, {"for": ["HF", "H₂", "H₂O"], "about": "Plane-wave PAW DFT, with waves that fade out about a cutoff of 510 eV and end at 561, the one k-point (¼, ¼, ¼) and 0.01 eV of Gaussian smearing. A learned potential proposed each route, and r²SCAN and HSE06 each relaxed its ends and its elastic band, unless a member's note says otherwise. The other hybrids are single points on HSE06's path, and the other functionals on r²SCAN's. Each member has its own lowest route, so the partner atoms can differ, as well as what the series changes. A route has a start and an end. Each is this route's own local minimum, with the reactants or the products side by side, and their lowest form can lie well under it. A site alone was relaxed once from the clean stack's structure, with no search for lower forms. Against 10 measured activation energies of H₂'s reaction with dangling bonds and of the H's loss, with zero-point terms, HSE06 was 0.35 eV off on average (16% of their size). That missed our marks, but beat predicting no change between like cases. The others' mean misses were: HISS 0.36 eV (17%), r²SCAN 0.39 eV (18%). At the Si and Ge of a channel, its barriers counted from H₂ in the gas were on average 0.33 eV too low (21%), and its energies to free an H atom 0.48 eV too high (18%). Some of the measured barriers count from H₂ dissolved in the oxide, which could move that first error by 0.1 eV (6%) either way. Those are all in Si, SiGe, SiC or SiO₂, and no other material's, passivant's or step's energy was checked."}], "members": [{"member": "H that leaves", "note": "The step is Si–H–Si → Si–Si + H on a nearby anion, in a cell of charge +1. In r²SCAN another route's end, with the products placed otherwise, lies 0.45 eV under this one's, so the barrier from there is that much higher.", "HSE06": 1.07, "HISS": 1.21, "r²SCAN": 1.23}, {"member": "HF", "note": "The step is Si–Si + HF → Si–F + H–Si. In HSE06 and r²SCAN the program warned that an end may lie above its minimum, which would make the barrier from it too low.", "HSE06": -1.66, "HISS": -1.83, "r²SCAN": -1.85, "r²SCAN+rVV10": -1.84, "RPBE": -1.57}, {"member": "H₂", "note": "The step is Si–Si + H₂ → Si–H + H–Si.", "HSE06": -0.6, "HISS": -0.71, "r²SCAN": -0.67, "r²SCAN+rVV10": -0.66, "RPBE": -0.46}, {"member": "H₂O", "note": "The step is Si–Si + H₂O → Si–OH + H–Si. The two paths differ in whether La9–O143 changes, so some of the functionals' spread may come from that.", "HSE06": -1.05, "HISS": -1.19, "r²SCAN": -1.24, "r²SCAN+rVV10": -1.25, "RPBE": -0.94}], "agreement": {"margin": 0.05, "all methods": {"on_each_member's_sign": {"agree": 4, "disagree": 0}, "on_each_pair's_order": {"agree": 6, "disagree": 0}}, "HISS against HSE06": {"on_each_member's_sign": {"agree": 4, "disagree": 0}, "on_each_pair's_order": {"agree": 6, "disagree": 0}, "mean_difference": -0.07, "mean_absolute_difference_as_percent_of_the_mean_size": 12.8, "mean_absolute_difference_in_changes_between_members_as_percent_of_their_mean_size": 11.1}, "r²SCAN against HSE06": {"on_each_member's_sign": {"agree": 4, "disagree": 0}, "on_each_pair's_order": {"agree": 6, "disagree": 0}, "mean_difference": -0.0725, "mean_absolute_difference_as_percent_of_the_mean_size": 13.9, "mean_absolute_difference_in_changes_between_members_as_percent_of_their_mean_size": 13.5}, "r²SCAN+rVV10 against HSE06": {"on_each_member's_sign": {"agree": 3, "disagree": 0}, "on_each_pair's_order": {"agree": 3, "disagree": 0}, "mean_difference": -0.147, "mean_absolute_difference_as_percent_of_the_mean_size": 13.3, "mean_absolute_difference_in_changes_between_members_as_percent_of_their_mean_size": 13.2}, "RPBE against HSE06": {"on_each_member's_sign": {"agree": 3, "disagree": 0}, "on_each_pair's_order": {"agree": 3, "disagree": 0}, "mean_difference": 0.113, "mean_absolute_difference_as_percent_of_the_mean_size": 10.3, "mean_absolute_difference_in_changes_between_members_as_percent_of_their_mean_size": 4.7}}}, {"quantity": "the top's height over the separated reactants, with the site neutral, any molecule in the gas and any carrier at the band edge of amorphous La₂O₃, in eV", "methods_and_checks": ["Plane-wave PAW DFT, with waves that fade out about a cutoff of 510 eV and end at 561, the one k-point (¼, ¼, ¼) and 0.01 eV of Gaussian smearing. A learned potential proposed each route, and r²SCAN and HSE06 each relaxed its ends and its elastic band, unless a member's note says otherwise. The other hybrids are single points on HSE06's path, and the other functionals on r²SCAN's. Each member has its own lowest route, so the partner atoms can differ, as well as what the series changes. A route has a start and an end. Each is this route's own local minimum, with the reactants or the products side by side, and their lowest form can lie well under it. A site alone was relaxed once from the clean stack's structure, with no search for lower forms. Against 10 measured activation energies of H₂'s reaction with dangling bonds and of the H's loss, with zero-point terms, HSE06 was 0.35 eV off on average (16% of their size). That missed our marks, but beat predicting no change between like cases. The others' mean misses were: HISS 0.36 eV (17%), r²SCAN 0.39 eV (18%). At the Si and Ge of a channel, its barriers counted from H₂ in the gas were on average 0.33 eV too low (21%), and its energies to free an H atom 0.48 eV too high (18%). Some of the measured barriers count from H₂ dissolved in the oxide, which could move that first error by 0.1 eV (6%) either way. Those are all in Si, SiGe, SiC or SiO₂, and no other material's, passivant's or step's energy was checked."], "members": [{"member": "HF", "note": "The step is Si–Si + HF → Si–F + H–Si. In HSE06 and r²SCAN the program warned that an end may lie above its minimum, which would make the barrier from it too low.", "HSE06": 0.91, "HISS": 0.98, "r²SCAN": 0.67, "r²SCAN+rVV10": 0.54, "RPBE": 1.05}, {"member": "H₂", "note": "The step is Si–Si + H₂ → Si–H + H–Si.", "HSE06": 1.99, "HISS": 2.09, "r²SCAN": 1.9, "r²SCAN+rVV10": 1.81, "RPBE": 2.14}, {"member": "H₂O", "note": "The step is Si–Si + H₂O → Si–OH + H–Si. The two paths differ in whether La9–O143 changes, so some of the functionals' spread may come from that.", "HSE06": 0.92, "HISS": 1.0, "r²SCAN": 0.7, "r²SCAN+rVV10": 0.52, "RPBE": 1.16}], "agreement": {"margin": 0.05, "all methods": {"on_each_member's_sign": {"agree": 3, "disagree": 0}, "on_each_pair's_order": {"agree": 2, "disagree": 0, "too_close_to_tell": 1}}, "HISS against HSE06": {"on_each_member's_sign": {"agree": 3, "disagree": 0}, "on_each_pair's_order": {"agree": 2, "disagree": 0, "too_close_to_tell": 1}, "mean_difference": 0.0833, "mean_absolute_difference_as_percent_of_the_mean_size": 6.5, "mean_absolute_difference_in_changes_between_members_as_percent_of_their_mean_size": 2.8}, "r²SCAN against HSE06": {"on_each_member's_sign": {"agree": 3, "disagree": 0}, "on_each_pair's_order": {"agree": 2, "disagree": 0, "too_close_to_tell": 1}, "mean_difference": -0.183, "mean_absolute_difference_as_percent_of_the_mean_size": 14.4, "mean_absolute_difference_in_changes_between_members_as_percent_of_their_mean_size": 13.9}, "r²SCAN+rVV10 against HSE06": {"on_each_member's_sign": {"agree": 3, "disagree": 0}, "on_each_pair's_order": {"agree": 2, "disagree": 0, "too_close_to_tell": 1}, "mean_difference": -0.317, "mean_absolute_difference_as_percent_of_the_mean_size": 24.9, "mean_absolute_difference_in_changes_between_members_as_percent_of_their_mean_size": 20.4}, "RPBE against HSE06": {"on_each_member's_sign": {"agree": 3, "disagree": 0}, "on_each_pair's_order": {"agree": 2, "disagree": 0, "too_close_to_tell": 1}, "mean_difference": 0.177, "mean_absolute_difference_as_percent_of_the_mean_size": 13.9, "mean_absolute_difference_in_changes_between_members_as_percent_of_their_mean_size": 9.3}}}]}